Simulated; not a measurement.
{"formula": "Bi6O8S", "space_group": "R-3", "property": "orbital make-up of the electronic states", "method": {"name": "r²SCAN, with Löwdin's projections of the states", "program": "our DFT code", "known_error": "In our tests on 61 crystals, our DFT code and VASP agreed within 0.05 eV on a centre and 1 point on a share nine times in ten, but another choice of orbitals often changes a share by 10 to 60% of itself, and typically moves a centre by 0.1 eV, or by 0.3 for an early metal's d and 0.7 for a metal's p."}, "notes": ["Our DFT code projects the states on free atoms' orbitals, made orthogonal by Löwdin's method, and our own script averages over energy, so counts and shares are approximate.", "A shell's centre is the mean energy of the middle 80% of its filled states, over all its element's atoms, and its marks are the means around their 10% and 90% points. Its count includes its share of the bonds, so a formally empty shell has one too.", "What a shell has below the lowest energy that is counted, as in the 2s bands of N, O and F, is left out, so its count can be short.", "Energies are from the valence-band top, and states are counted down to −12 eV, or −17 for Bi 6s. A shell may have gaps between its marks, so its centre is a mean and needn't be a level. Weight in a distant band can pull a mark far out, and the centre too.", "The shares of the highest filled and the lowest empty state are means over any states that are degenerate with them. Those within 0.3 eV can differ, since a flatter band nearby can outweigh that state.", "The rest of the states lies in shells that aren't named, such as most elements' outer s, or in no orbital, as between the atoms.", "These states are calculated without spin–orbit coupling, which would split Bi 6p.", "The remaining notes are on the crystal's structure and ground state.", "With spin–orbit coupling a gap in r²SCAN is usually too narrow, so it needn't be nearer the real one than the gap without."], "caution": "The crystal's structure or ground state is in some doubt; see the notes after the results.", "structure": {"cell": {"a": 6.886, "c": 20.486}, "sites": [["Bi", "18f", 0.0004, 0.3203, 0.428], ["O", "6c", 0, 0, 0.404], ["O", "18f", 0.0528, 0.6417, 0.8002], ["S", "3a", 0, 0, 0]], "relaxed_in": "r²SCAN", "starting_structure": "a calculated one from the Alexandria database"}, "values": {"filled_shells": {"Bi 6s": {"electrons_per_atom": 1.7, "centre_eV": -8.61, "lower_mark_eV": -10.4, "upper_mark_eV": -1.7}, "Bi 6p": {"electrons_per_atom": 1.5, "centre_eV": -3.47, "lower_mark_eV": -5.7, "upper_mark_eV": -1.2}, "O 2p": {"electrons_per_atom": 5.0, "centre_eV": -2.66, "lower_mark_eV": -5.9, "upper_mark_eV": -0.9}, "S 3p": {"electrons_per_atom": 4.8, "centre_eV": -1.08, "lower_mark_eV": -4.0, "upper_mark_eV": -0.2}}, "shares_within_0.3_eV_of_the_valence_band_top_percent": {"S 3p": 40, "O 2p": 38, "Bi 6s": 11, "Bi 6p": 9, "the rest": 2}, "shares_within_0.3_eV_of_the_conduction_band_bottom_percent": {"Bi 6p": 66, "O 2p": 12, "Bi 6s": 5, "the rest": 17}, "shares_of_the_highest_filled_state_percent": {"O 2p": 44, "S 3p": 33, "Bi 6s": 15, "Bi 6p": 7, "the rest": 2}, "shares_of_the_lowest_empty_state_percent": {"Bi 6p": 68, "O 2p": 9, "Bi 6s": 5, "the rest": 18}}, "ground_state": {"method": "r²SCAN", "program": "our DFT code", "energy_above_hull_meV_per_atom": 26, "magnetic_order": "none"}, "notes_on_the_results": {"notes": ["The remaining notes are on the crystal's structure and ground state.", "The crystal's relaxation moved far from the starting structure.", "Without spin–orbit coupling, a wide gap in r²SCAN of an oxide of Bi is typically within about 10% of the measured edge of absorption."]}, "run_times": {"this_property": ["Our DFT code, r²SCAN single point with density of states (15 atoms, 5×5×5 k-mesh, 10×10×10 k-mesh for the density of states): 20 s on 16 vCPUs (AMD EPYC)."]}}